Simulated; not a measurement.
{"material": "amorphous Sr₀.₈Nb₀.₂O₁.₃ on GaN", "family": "amorphous insulators on GaN and silicon carbide", "design": {"channel": "GaN", "host": "Sr", "guest": "Nb", "share": 0.2, "nitrogen": 0}, "what": "one periodic stack of amorphous Sr₀.₈Nb₀.₂O₁.₃ and GaN(0001), with two interfaces", "formula": "Ga120Nb10Sr40H18N120O74", "method": "Quenched from the melt with the learned potential PET-MAD, and partly relaxed in r²SCAN with the channel's inner planes held. The barriers use this stack's line-up, HSE06 edges for the channel, and dielectric-dependent PBE0 edges for the vibrating glass. The channel is two mirrored halves, whose backs are capped with hydrogen and face each other across a gap.", "check_against_measurements": {"summary": "Barriers for holes were compared with 18 photoemission values from three groups, mostly of simple oxides on GaN. A change of insulator within one group's values was 0.63 eV off, against 1.03 eV for predicting no change, but among the metal oxides alone it was hardly better than predicting no change. Barriers for electrons failed the same check (1.6 eV off, no better than no change), and oxynitrides, the interface's own dipole and the other properties are unchecked.", "properties": {"barrier for holes": {"bar": "missed, with an error in a change of 0.63 eV, where 0.5 was allowed and predicting no change gives 1.03", "least_change_taken_as_resolved": "0.65 eV"}}, "failed": {"barrier for electrons": "an error in a change of 1.63 eV, against a bar of 0.50 and 1.60 for predicting no change"}}, "known_limit": "Against 12 measured cases on GaN and SiC, ten of this method's conduction edges were within about 0.8 eV, as often high as low. MgO's was about 3 eV too low, and that of an oxide of Al and Ti 1.5 eV too high. So a change in the barrier for electrons between insulators was no better than predicting none.", "caveats": ["By our own rule, a cell is partly crystallised if its cations' strongest Bragg peak is over half a perfect crystal's. Glassy ones have 0.15 to 0.4 of it, and some lie between.", "The hybrid's gaps of these glasses can miss those of real films by about 2 eV either way. Silica's is 9.9 eV against a measured 8.9 (Afanas'ev and Stesmans, 2000), and MgO's barriers on GaN are 2.3 eV for holes and 0.1 for electrons, against a measured 1.2 and 2.8 (Supardan and colleagues, 2019)."], "quench_ps": 13.8, "partly_crystallised": false, "strongest_bragg_peak_of_the_cations": 0.235, "barriers_ev": {"electrons": 1.538, "holes": 0.339}, "r2scan_gap_at_one_k_point_ev": 1.14, "largest_force_left_ev_angstrom": 0.088, "structure_from_learned_potential": {"lattice_angstrom": [[9.567, 5.524, 0.0], [-9.567, 5.524, 0.0], [0.0, 0.0, 52.682]], "sites_fractional": [["Ga", 0.0067, 0.5069, 0.5353], ["Ga", 0.1693, 0.8335, 0.5243], ["Ga", 0.0031, 0.0034, 0.5357], ["Ga", 0.1667, 0.3273, 0.5338], ["Ga", 0.3393, 0.6643, 0.5326], ["Ga", 0.3296, 0.166, 0.5312], ["Ga", 0.4964, 0.4981, 0.5231], ["Ga", 0.6675, 0.8352, 0.5347], ["Ga", 0.4955, 0.9962, 0.5316], ["Ga", 0.6613, 0.333, 0.5342], ["Ga", 0.8303, 0.6596, 0.5349], ["Ga", 0.8355, 0.1759, 0.5371], ["N", 0.1741, 0.6678, 0.5199], ["N", 0.3347, 0.0015, 0.5185], ["N", 0.1624, 0.1628, 0.5195], ["N", 0.3281, 0.4956, 0.519], ["N", 0.5031, 0.8332, 0.5202], ["N", 0.4975, 0.3313, 0.5188], ["N", 0.6669, 0.668, 0.5211], ["N", 0.8343, 0.0029, 0.523], ["N", 0.6636, 0.1659, 0.5219], ["N", 0.8341, 0.4971, 0.5214], ["N", 0.998, 0.8309, 0.5217], ["N", 0.0039, 0.338, 0.5221], ["Ga", 0.1668, 0.6637, 0.4825], ["Ga", 0.3357, 0.002, 0.4817], ["Ga", 0.1653, 0.1662, 0.4833], ["Ga", 0.3294, 0.4987, 0.482], ["Ga", 0.501, 0.8334, 0.4834], ["Ga", 0.5004, 0.3307, 0.4819], ["Ga", 0.6698, 0.6702, 0.4828], ["Ga", 0.834, 0.0019, 0.485], ["Ga", 0.6678, 0.1671, 0.4843], ["Ga", 0.8338, 0.4993, 0.4843], ["Ga", 0.9973, 0.8338, 0.4833], ["Ga", 0.9998, 0.3334, 0.4847], ["N", 0.0, 0.5, 0.4711], ["N", 0.1667, 0.8333, 0.4711], ["N", 0.0, 0.0, 0.4711], ["N", 0.1667, 0.3333, 0.4711], ["N", 0.3333, 0.6667, 0.4711], ["N", 0.3333, 0.1667, 0.4711], ["N", 0.5, 0.5, 0.4711], ["N", 0.6667, 0.8333, 0.4711], ["N", 0.5, 0.0, 0.4711], ["N", 0.6667, 0.3333, 0.4711], ["N", 0.8333, 0.6667, 0.4711], ["N", 0.8333, 0.1667, 0.4711], ["Ga", 0.0, 0.5, 0.434], ["Ga", 0.1667, 0.8333, 0.434], ["Ga", 0.0, 0.0, 0.434], ["Ga", 0.1667, 0.3333, 0.434], ["Ga", 0.3333, 0.6667, 0.434], ["Ga", 0.3333, 0.1667, 0.434], ["Ga", 0.5, 0.5, 0.434], ["Ga", 0.6667, 0.8333, 0.434], ["Ga", 0.5, 0.0, 0.434], ["Ga", 0.6667, 0.3333, 0.434], ["Ga", 0.8333, 0.6667, 0.434], ["Ga", 0.8333, 0.1667, 0.434], ["N", 0.1667, 0.6667, 0.4218], ["N", 0.3333, 1.0, 0.4218], ["N", 0.1667, 0.1667, 0.4218], ["N", 0.3333, 0.5, 0.4218], ["N", 0.5, 0.8333, 0.4218], ["N", 0.5, 0.3333, 0.4218], ["N", 0.6667, 0.6667, 0.4218], ["N", 0.8333, 1.0, 0.4218], ["N", 0.6667, 0.1667, 0.4218], ["N", 0.8333, 0.5, 0.4218], ["N", 0.0, 0.8333, 0.4218], ["N", 1.0, 0.3333, 0.4218], ["Ga", 0.1667, 0.6667, 0.3847], ["Ga", 0.3333, 1.0, 0.3847], ["Ga", 0.1667, 0.1667, 0.3847], ["Ga", 0.3333, 0.5, 0.3847], ["Ga", 0.5, 0.8333, 0.3847], ["Ga", 0.5, 0.3333, 0.3847], ["Ga", 0.6667, 0.6667, 0.3847], ["Ga", 0.8333, 1.0, 0.3847], ["Ga", 0.6667, 0.1667, 0.3847], ["Ga", 0.8333, 0.5, 0.3847], ["Ga", 0.0, 0.8333, 0.3847], ["Ga", 1.0, 0.3333, 0.3847], ["N", 0.0, 0.5, 0.3725], ["N", 0.1667, 0.8333, 0.3725], ["N", 0.0, 0.0, 0.3725], ["N", 0.1667, 0.3333, 0.3725], ["N", 0.3333, 0.6667, 0.3725], ["N", 0.3333, 0.1667, 0.3725], ["N", 0.5, 0.5, 0.3725], ["N", 0.6667, 0.8333, 0.3725], ["N", 0.5, 0.0, 0.3725], ["N", 0.6667, 0.3333, 0.3725], ["N", 0.8333, 0.6667, 0.3725], ["N", 0.8333, 0.1667, 0.3725], ["Ga", 0.0, 0.5, 0.3354], ["Ga", 0.1667, 0.8333, 0.3354], ["Ga", 0.0, 0.0, 0.3354], ["Ga", 0.1667, 0.3333, 0.3354], ["Ga", 0.3333, 0.6667, 0.3354], ["Ga", 0.3333, 0.1667, 0.3354], ["Ga", 0.5, 0.5, 0.3354], ["Ga", 0.6667, 0.8333, 0.3354], ["Ga", 0.5, 0.0, 0.3354], ["Ga", 0.6667, 0.3333, 0.3354], ["Ga", 0.8333, 0.6667, 0.3354], ["Ga", 0.8333, 0.1667, 0.3354], ["N", 0.1667, 0.6667, 0.3232], ["N", 0.3333, 1.0, 0.3232], ["N", 0.1667, 0.1667, 0.3232], ["N", 0.3333, 0.5, 0.3232], ["N", 0.5, 0.8333, 0.3232], ["N", 0.5, 0.3333, 0.3232], ["N", 0.6667, 0.6667, 0.3232], ["N", 0.8333, 1.0, 0.3232], ["N", 0.6667, 0.1667, 0.3232], ["N", 0.8333, 0.5, 0.3232], ["N", 0.0, 0.8333, 0.3232], ["N", 1.0, 0.3333, 0.3232], ["H", 0.3333, 1.0, 0.3039], ["H", 0.1667, 0.1667, 0.3039], ["H", 0.3333, 0.5, 0.3039], ["H", 0.5, 0.8333, 0.3039], ["H", 0.6667, 0.6667, 0.3039], ["H", 0.6667, 0.1667, 0.3039], ["H", 0.8333, 0.5, 0.3039], ["H", 0.0, 0.8333, 0.3039], ["H", 1.0, 0.3333, 0.3039], ["Ga", 0.0024, 0.501, 0.0003], ["Ga", 0.1692, 0.836, 0.0007], ["Ga", 0.0038, 0.0015, 0.0068], ["Ga", 0.1749, 0.3414, 0.9971], ["Ga", 0.3391, 0.6825, 0.9987], ["Ga", 0.3411, 0.1706, 0.9971], ["Ga", 0.5067, 0.5219, 0.0004], ["Ga", 0.6541, 0.808, 0.0007], ["Ga", 0.5034, 0.9997, 0.0058], ["Ga", 0.6693, 0.3422, 0.9965], ["Ga", 0.8405, 0.6726, 0.0009], ["Ga", 0.8294, 0.16, 0.9956], ["N", 0.1666, 0.6685, 0.0126], ["N", 0.3368, 0.0024, 0.0124], ["N", 0.1721, 0.1711, 0.0111], ["N", 0.3346, 0.511, 0.0117], ["N", 0.508, 0.8368, 0.0139], ["N", 0.5011, 0.3435, 0.01], ["N", 0.6784, 0.6652, 0.0158], ["N", 0.8278, 0.9906, 0.0098], ["N", 0.6696, 0.172, 0.0107], ["N", 0.8373, 0.5026, 0.0119], ["N", 0.0055, 0.8371, 0.0142], ["N", 0.9988, 0.3286, 0.0097], ["Ga", 0.1667, 0.6663, 0.0492], ["Ga", 0.3323, 0.0005, 0.0497], ["Ga", 0.1702, 0.1701, 0.0492], ["Ga", 0.3334, 0.5015, 0.0487], ["Ga", 0.5002, 0.8319, 0.0505], ["Ga", 0.5011, 0.3355, 0.0478], ["Ga", 0.668, 0.666, 0.0511], ["Ga", 0.8303, 0.9988, 0.049], ["Ga", 0.6693, 0.1701, 0.0488], ["Ga", 0.8336, 0.5001, 0.0488], ["Ga", 1.0, 0.8316, 0.0507], ["Ga", 0.0002, 0.3326, 0.0478], ["N", 0.0, 0.5, 0.0614], ["N", 0.1667, 0.8333, 0.0614], ["N", 0.0, 0.0, 0.0614], ["N", 0.1667, 0.3333, 0.0614], ["N", 0.3333, 0.6667, 0.0614], ["N", 0.3333, 0.1667, 0.0614], ["N", 0.5, 0.5, 0.0614], ["N", 0.6667, 0.8333, 0.0614], ["N", 0.5, 0.0, 0.0614], ["N", 0.6667, 0.3333, 0.0614], ["N", 0.8333, 0.6667, 0.0614], ["N", 0.8333, 0.1667, 0.0614], ["Ga", 0.0, 0.5, 0.0986], ["Ga", 0.1667, 0.8333, 0.0986], ["Ga", 0.0, 0.0, 0.0986], ["Ga", 0.1667, 0.3333, 0.0986], ["Ga", 0.3333, 0.6667, 0.0986], ["Ga", 0.3333, 0.1667, 0.0986], ["Ga", 0.5, 0.5, 0.0986], ["Ga", 0.6667, 0.8333, 0.0986], ["Ga", 0.5, 0.0, 0.0986], ["Ga", 0.6667, 0.3333, 0.0986], ["Ga", 0.8333, 0.6667, 0.0986], ["Ga", 0.8333, 0.1667, 0.0986], ["N", 0.1667, 0.6667, 0.1107], ["N", 0.3333, 1.0, 0.1107], ["N", 0.1667, 0.1667, 0.1107], ["N", 0.3333, 0.5, 0.1107], ["N", 0.5, 0.8333, 0.1107], ["N", 0.5, 0.3333, 0.1107], ["N", 0.6667, 0.6667, 0.1107], ["N", 0.8333, 1.0, 0.1107], ["N", 0.6667, 0.1667, 0.1107], ["N", 0.8333, 0.5, 0.1107], ["N", 0.0, 0.8333, 0.1107], ["N", 1.0, 0.3333, 0.1107], ["Ga", 0.1667, 0.6667, 0.1479], ["Ga", 0.3333, 1.0, 0.1479], ["Ga", 0.1667, 0.1667, 0.1479], ["Ga", 0.3333, 0.5, 0.1479], ["Ga", 0.5, 0.8333, 0.1479], ["Ga", 0.5, 0.3333, 0.1479], ["Ga", 0.6667, 0.6667, 0.1479], ["Ga", 0.8333, 1.0, 0.1479], ["Ga", 0.6667, 0.1667, 0.1479], ["Ga", 0.8333, 0.5, 0.1479], ["Ga", 0.0, 0.8333, 0.1479], ["Ga", 1.0, 0.3333, 0.1479], ["N", 0.0, 0.5, 0.16], ["N", 0.1667, 0.8333, 0.16], ["N", 0.0, 0.0, 0.16], ["N", 0.1667, 0.3333, 0.16], ["N", 0.3333, 0.6667, 0.16], ["N", 0.3333, 0.1667, 0.16], ["N", 0.5, 0.5, 0.16], ["N", 0.6667, 0.8333, 0.16], ["N", 0.5, 0.0, 0.16], ["N", 0.6667, 0.3333, 0.16], ["N", 0.8333, 0.6667, 0.16], ["N", 0.8333, 0.1667, 0.16], ["Ga", 0.0, 0.5, 0.1972], ["Ga", 0.1667, 0.8333, 0.1972], ["Ga", 0.0, 0.0, 0.1972], ["Ga", 0.1667, 0.3333, 0.1972], ["Ga", 0.3333, 0.6667, 0.1972], ["Ga", 0.3333, 0.1667, 0.1972], ["Ga", 0.5, 0.5, 0.1972], ["Ga", 0.6667, 0.8333, 0.1972], ["Ga", 0.5, 0.0, 0.1972], ["Ga", 0.6667, 0.3333, 0.1972], ["Ga", 0.8333, 0.6667, 0.1972], ["Ga", 0.8333, 0.1667, 0.1972], ["N", 0.1667, 0.6667, 0.2093], ["N", 0.3333, 1.0, 0.2093], ["N", 0.1667, 0.1667, 0.2093], ["N", 0.3333, 0.5, 0.2093], ["N", 0.5, 0.8333, 0.2093], ["N", 0.5, 0.3333, 0.2093], ["N", 0.6667, 0.6667, 0.2093], ["N", 0.8333, 1.0, 0.2093], ["N", 0.6667, 0.1667, 0.2093], ["N", 0.8333, 0.5, 0.2093], ["N", 0.0, 0.8333, 0.2093], ["N", 1.0, 0.3333, 0.2093], ["H", 0.3333, 1.0, 0.2287], ["H", 0.1667, 0.1667, 0.2287], ["H", 0.3333, 0.5, 0.2287], ["H", 0.5, 0.8333, 0.2287], ["H", 0.6667, 0.6667, 0.2287], ["H", 0.6667, 0.1667, 0.2287], ["H", 0.8333, 0.5, 0.2287], ["H", 0.0, 0.8333, 0.2287], ["H", 1.0, 0.3333, 0.2287], ["O", 0.8757, 0.8302, 0.8403], ["O", 0.6032, 0.9732, 0.6088], ["Sr", 0.7991, 0.3086, 0.717], ["O", 0.6824, 0.792, 0.7102], ["O", 0.6258, 0.344, 0.5675], ["Sr", 0.461, 0.6354, 0.6447], ["Sr", 0.3802, 0.7927, 0.8113], ["O", 0.5123, 0.2979, 0.8583], ["O", 0.3778, 0.0663, 0.6606], ["O", 0.4241, 0.0147, 0.7865], ["Sr", 0.2471, 0.5635, 0.9397], ["O", 0.8193, 0.1844, 0.6772], ["O", 0.5982, 0.272, 0.8044], ["O", 0.3976, 0.7238, 0.8918], ["Sr", 0.3665, 0.0457, 0.7049], ["Sr", 0.8346, 0.3215, 0.9352], ["Nb", 0.6308, 0.1153, 0.7928], ["Sr", 0.8373, 0.9772, 0.6798], ["O", 0.8752, 0.6034, 0.9217], ["O", 0.0106, 0.5136, 0.6915], ["O", 0.3824, 0.3127, 0.6082], ["O", 0.213, 0.3611, 0.9635], ["O", 0.5319, 0.9515, 0.7144], ["O", 0.2273, 0.3379, 0.8064], ["O", 0.3613, 0.7281, 0.6123], ["O", 0.4312, 0.6591, 0.7301], ["Sr", 0.1677, 0.3981, 0.6788], ["O", 0.9379, 0.6334, 0.6234], ["Sr", 0.8021, 0.9123, 0.9434], ["O", 0.0859, 0.1772, 0.6161], ["Sr", 0.9198, 0.813, 0.8927], ["O", 0.2265, 0.6525, 0.7772], ["Sr", 0.5807, 0.531, 0.5845], ["O", 0.1037, 0.127, 0.6938], ["Sr", 0.5231, 0.3501, 0.6512], ["O", 0.7523, 0.5698, 0.6731], ["Sr", 0.5032, 0.2584, 0.7566], ["O", 0.1482, 0.8826, 0.8141], ["O", 0.0129, 0.7965, 0.6663], ["Sr", 0.9777, 0.4694, 0.786], ["O", 0.4703, 0.5818, 0.8321], ["Sr", 0.3717, 0.1123, 0.8253], ["O", 0.3511, 0.0797, 0.9014], ["Sr", 0.1551, 0.6141, 0.8824], ["Nb", 0.2113, 0.1766, 0.592], ["Nb", 0.2759, 0.4541, 0.8342], ["O", 0.322, 0.1445, 0.5646], ["Sr", 0.3308, 0.4954, 0.7655], ["O", 0.3252, 0.6789, 0.684], ["O", 0.2125, 0.0162, 0.6074], ["O", 0.688, 0.1627, 0.7597], ["Sr", 0.6854, 0.9269, 0.7486], ["O", 0.6533, 0.2341, 0.8982], ["O", 0.4342, 0.9409, 0.5657], ["Sr", 0.5958, 0.0621, 0.6525], ["Sr", 0.1948, 0.8682, 0.766], ["O", 0.6321, 0.9373, 0.7947], ["O", 0.043, 0.5621, 0.5685], ["O", 0.2449, 0.3636, 0.8651], ["O", 0.8136, 0.2173, 0.8097], ["Sr", 0.5612, 0.9632, 0.8797], ["O", 0.8792, 0.5855, 0.8148], ["O", 0.1909, 0.5633, 0.8354], ["O", 0.1349, 0.848, 0.9669], ["Sr", 0.9445, 0.6783, 0.7072], ["Sr", 0.5039, 0.592, 0.883], ["Sr", 0.4831, 0.1422, 0.5959], ["Nb", 0.4958, 0.2524, 0.8927], ["Sr", 0.146, 0.0358, 0.6498], ["O", 0.5335, 0.4785, 0.767], ["O", 0.1996, 0.3163, 0.5676], ["O", 0.86, 0.712, 0.9662], ["O", 0.6484, 0.8287, 0.5706], ["O", 0.6964, 0.7371, 0.91], ["O", 0.1787, 0.8286, 0.7231], ["Sr", 0.2282, 0.2, 0.9352], ["Sr", 0.6254, 0.5073, 0.807], ["O", 0.1609, 0.3443, 0.7324], ["O", 0.6909, 0.3702, 0.963], ["O", 0.0543, 0.4101, 0.9097], ["O", 0.8167, 0.6548, 0.569], ["O", 0.2466, 0.1233, 0.7447], ["Sr", 0.8267, 0.4117, 0.5912], ["Sr", 0.849, 0.0267, 0.5976], ["O", 0.1548, 0.7383, 0.9238], ["O", 0.8669, 0.8761, 0.6379], ["O", 0.6514, 0.598, 0.6273], ["O", 0.5245, 0.0274, 0.8381], ["Nb", 0.486, 0.8326, 0.5861], ["O", 0.3533, 0.7663, 0.9682], ["Sr", 0.8899, 0.3985, 0.6537], ["O", 0.3491, 0.142, 0.9638], ["Nb", 0.9878, 0.7553, 0.8316], ["O", 0.4079, 0.4547, 0.6752], ["O", 0.8036, 0.1209, 0.9619], ["O", 0.6745, 0.282, 0.6279], ["Nb", 0.0089, 0.6785, 0.9473], ["O", 0.9294, 0.5146, 0.7458], ["O", 0.0167, 0.5293, 0.9642], ["Sr", 0.7298, 0.2677, 0.8481], ["Sr", 0.3484, 0.946, 0.943], ["Sr", 0.1775, 0.4849, 0.5948], ["O", 0.0355, 0.725, 0.8632], ["Sr", 0.1751, 0.6098, 0.7268], ["Nb", 0.8376, 0.6932, 0.6445], ["O", 0.5903, 0.8473, 0.6675], ["O", 0.3747, 0.6473, 0.566], ["O", 0.569, 0.2958, 0.7138], ["O", 0.1296, 0.4858, 0.6394], ["Nb", 0.1133, 0.157, 0.7288], ["Sr", 0.65, 0.5451, 0.942], ["Sr", 0.0452, 0.7974, 0.5857], ["Sr", 0.1785, 0.7142, 0.6538], ["Nb", 0.5025, 0.7843, 0.7008], ["O", 0.8043, 0.1013, 0.8649], ["Sr", 0.0181, 0.2111, 0.8876], ["Sr", 0.5622, 0.5174, 0.7105], ["O", 0.9369, 0.0445, 0.7416], ["Sr", 0.8239, 0.017, 0.8255], ["O", 0.8403, 0.2079, 0.5708], ["O", 0.4677, 0.383, 0.9109], ["O", 0.0019, 0.0303, 0.9163], ["O", 0.5659, 0.668, 0.9737], ["O", 0.0222, 0.0066, 0.5702]]}, "structure_after_r2scan": {"lattice_angstrom": [[9.567, 5.524, 0.0], [-9.567, 5.524, 0.0], [0.0, 0.0, 52.682]], "sites_fractional": [["Ga", 0.0056, 0.5058, 0.5353], ["Ga", 0.1697, 0.8333, 0.5253], ["Ga", 0.0021, 0.0025, 0.5356], ["Ga", 0.1659, 0.3263, 0.5336], ["Ga", 0.3382, 0.6634, 0.5325], ["Ga", 0.3284, 0.1648, 0.5314], ["Ga", 0.4956, 0.4978, 0.5238], ["Ga", 0.6661, 0.8347, 0.5346], ["Ga", 0.4942, 0.9945, 0.5318], ["Ga", 0.6603, 0.3314, 0.5343], ["Ga", 0.8289, 0.6583, 0.5349], ["Ga", 0.8347, 0.1747, 0.5369], ["N", 0.1731, 0.6673, 0.5199], ["N", 0.3344, 0.001, 0.5185], ["N", 0.1618, 0.1619, 0.5194], ["N", 0.3275, 0.4947, 0.5189], ["N", 0.502, 0.8323, 0.52], ["N", 0.4965, 0.3309, 0.519], ["N", 0.666, 0.6677, 0.5209], ["N", 0.8334, 0.0021, 0.5228], ["N", 0.6624, 0.1644, 0.5219], ["N", 0.8329, 0.4958, 0.5213], ["N", 0.9979, 0.8301, 0.5217], ["N", 0.0033, 0.3372, 0.5219], ["Ga", 0.1668, 0.664, 0.4828], ["Ga", 0.3354, 0.0017, 0.482], ["Ga", 0.1651, 0.1661, 0.4834], ["Ga", 0.3296, 0.4987, 0.4822], ["Ga", 0.5009, 0.8335, 0.4835], ["Ga", 0.5003, 0.3308, 0.4823], ["Ga", 0.6694, 0.6701, 0.4831], ["Ga", 0.8338, 0.0018, 0.4852], ["Ga", 0.6674, 0.1668, 0.4846], ["Ga", 0.8336, 0.499, 0.4845], ["Ga", 0.9976, 0.8338, 0.4836], ["Ga", 0.9998, 0.3335, 0.4848], ["N", 0.0, 0.5, 0.4711], ["N", 0.1667, 0.8333, 0.4711], ["N", 0.0, 0.0, 0.4711], ["N", 0.1667, 0.3333, 0.4711], ["N", 0.3333, 0.6667, 0.4711], ["N", 0.3333, 0.1667, 0.4711], ["N", 0.5, 0.5, 0.4711], ["N", 0.6667, 0.8333, 0.4711], ["N", 0.5, 0.0, 0.4711], ["N", 0.6667, 0.3333, 0.4711], ["N", 0.8333, 0.6667, 0.4711], ["N", 0.8333, 0.1667, 0.4711], ["Ga", 0.0, 0.5, 0.434], ["Ga", 0.1667, 0.8333, 0.434], ["Ga", 0.0, 0.0, 0.434], ["Ga", 0.1667, 0.3333, 0.434], ["Ga", 0.3333, 0.6667, 0.434], ["Ga", 0.3333, 0.1667, 0.434], ["Ga", 0.5, 0.5, 0.434], ["Ga", 0.6667, 0.8333, 0.434], ["Ga", 0.5, 0.0, 0.434], ["Ga", 0.6667, 0.3333, 0.434], ["Ga", 0.8333, 0.6667, 0.434], ["Ga", 0.8333, 0.1667, 0.434], ["N", 0.1667, 0.6667, 0.4218], ["N", 0.3333, 1.0, 0.4218], ["N", 0.1667, 0.1667, 0.4218], ["N", 0.3333, 0.5, 0.4218], ["N", 0.5, 0.8333, 0.4218], ["N", 0.5, 0.3333, 0.4218], ["N", 0.6667, 0.6667, 0.4218], ["N", 0.8333, 1.0, 0.4218], ["N", 0.6667, 0.1667, 0.4218], ["N", 0.8333, 0.5, 0.4218], ["N", 0.0, 0.8333, 0.4218], ["N", 1.0, 0.3333, 0.4218], ["Ga", 0.1667, 0.6667, 0.3847], ["Ga", 0.3333, 1.0, 0.3847], ["Ga", 0.1667, 0.1667, 0.3847], ["Ga", 0.3333, 0.5, 0.3847], ["Ga", 0.5, 0.8333, 0.3847], ["Ga", 0.5, 0.3333, 0.3847], ["Ga", 0.6667, 0.6667, 0.3847], ["Ga", 0.8333, 1.0, 0.3847], ["Ga", 0.6667, 0.1667, 0.3847], ["Ga", 0.8333, 0.5, 0.3847], ["Ga", 0.0, 0.8333, 0.3847], ["Ga", 1.0, 0.3333, 0.3847], ["N", 0.0, 0.5, 0.3725], ["N", 0.1667, 0.8333, 0.3725], ["N", 0.0, 0.0, 0.3725], ["N", 0.1667, 0.3333, 0.3725], ["N", 0.3333, 0.6667, 0.3725], ["N", 0.3333, 0.1667, 0.3725], ["N", 0.5, 0.5, 0.3725], ["N", 0.6667, 0.8333, 0.3725], ["N", 0.5, 0.0, 0.3725], ["N", 0.6667, 0.3333, 0.3725], ["N", 0.8333, 0.6667, 0.3725], ["N", 0.8333, 0.1667, 0.3725], ["Ga", 0.0, 0.5, 0.3354], ["Ga", 0.1667, 0.8333, 0.3354], ["Ga", 0.0, 0.0, 0.3354], ["Ga", 0.1667, 0.3333, 0.3354], ["Ga", 0.3333, 0.6667, 0.3354], ["Ga", 0.3333, 0.1667, 0.3354], ["Ga", 0.5, 0.5, 0.3354], ["Ga", 0.6667, 0.8333, 0.3354], ["Ga", 0.5, 0.0, 0.3354], ["Ga", 0.6667, 0.3333, 0.3354], ["Ga", 0.8333, 0.6667, 0.3354], ["Ga", 0.8333, 0.1667, 0.3354], ["N", 0.1667, 0.6667, 0.3232], ["N", 0.3333, 1.0, 0.3232], ["N", 0.1667, 0.1667, 0.3232], ["N", 0.3333, 0.5, 0.3232], ["N", 0.5, 0.8333, 0.3232], ["N", 0.5, 0.3333, 0.3232], ["N", 0.6667, 0.6667, 0.3232], ["N", 0.8333, 1.0, 0.3232], ["N", 0.6667, 0.1667, 0.3232], ["N", 0.8333, 0.5, 0.3232], ["N", 0.0, 0.8333, 0.3232], ["N", 1.0, 0.3333, 0.3232], ["H", 0.3333, 1.0, 0.3039], ["H", 0.1667, 0.1667, 0.3039], ["H", 0.3333, 0.5, 0.3039], ["H", 0.5, 0.8333, 0.3039], ["H", 0.6667, 0.6667, 0.3039], ["H", 0.6667, 0.1667, 0.3039], ["H", 0.8333, 0.5, 0.3039], ["H", 0.0, 0.8333, 0.3039], ["H", 1.0, 0.3333, 0.3039], ["Ga", 0.0006, 0.5001, 0.0001], ["Ga", 0.1663, 0.8332, 0.0007], ["Ga", 0.0017, 0.0005, 0.0065], ["Ga", 0.1723, 0.3416, 0.9973], ["Ga", 0.3374, 0.682, 0.998], ["Ga", 0.3375, 0.1687, 0.9968], ["Ga", 0.5038, 0.5208, 0.0007], ["Ga", 0.6522, 0.8077, 0.0006], ["Ga", 0.5015, 0.999, 0.0052], ["Ga", 0.6667, 0.3401, 0.9972], ["Ga", 0.8378, 0.6715, 0.0011], ["Ga", 0.8269, 0.1599, 0.9957], ["N", 0.1652, 0.6667, 0.0126], ["N", 0.3346, 0.0009, 0.0122], ["N", 0.1695, 0.1707, 0.0111], ["N", 0.3326, 0.5107, 0.0118], ["N", 0.5054, 0.8357, 0.0136], ["N", 0.4979, 0.3418, 0.0101], ["N", 0.676, 0.6645, 0.0158], ["N", 0.826, 0.9902, 0.0099], ["N", 0.6673, 0.1707, 0.0111], ["N", 0.8361, 0.5025, 0.0119], ["N", 0.0029, 0.8359, 0.0141], ["N", 0.9964, 0.3282, 0.01], ["Ga", 0.1665, 0.666, 0.0491], ["Ga", 0.3322, 0.0003, 0.0495], ["Ga", 0.1698, 0.1701, 0.049], ["Ga", 0.333, 0.5017, 0.0486], ["Ga", 0.4998, 0.832, 0.0502], ["Ga", 0.5003, 0.3352, 0.0478], ["Ga", 0.6679, 0.6659, 0.0511], ["Ga", 0.8301, 0.9987, 0.0489], ["Ga", 0.6685, 0.1694, 0.0488], ["Ga", 0.8336, 0.5002, 0.0488], ["Ga", 0.9997, 0.8316, 0.0506], ["Ga", 0.9998, 0.3326, 0.0478], ["N", 0.0, 0.5, 0.0614], ["N", 0.1667, 0.8333, 0.0614], ["N", 0.0, 0.0, 0.0614], ["N", 0.1667, 0.3333, 0.0614], ["N", 0.3333, 0.6667, 0.0614], ["N", 0.3333, 0.1667, 0.0614], ["N", 0.5, 0.5, 0.0614], ["N", 0.6667, 0.8333, 0.0614], ["N", 0.5, 0.0, 0.0614], ["N", 0.6667, 0.3333, 0.0614], ["N", 0.8333, 0.6667, 0.0614], ["N", 0.8333, 0.1667, 0.0614], ["Ga", 0.0, 0.5, 0.0986], ["Ga", 0.1667, 0.8333, 0.0986], ["Ga", 0.0, 0.0, 0.0986], ["Ga", 0.1667, 0.3333, 0.0986], ["Ga", 0.3333, 0.6667, 0.0986], ["Ga", 0.3333, 0.1667, 0.0986], ["Ga", 0.5, 0.5, 0.0986], ["Ga", 0.6667, 0.8333, 0.0986], ["Ga", 0.5, 0.0, 0.0986], ["Ga", 0.6667, 0.3333, 0.0986], ["Ga", 0.8333, 0.6667, 0.0986], ["Ga", 0.8333, 0.1667, 0.0986], ["N", 0.1667, 0.6667, 0.1107], ["N", 0.3333, 1.0, 0.1107], ["N", 0.1667, 0.1667, 0.1107], ["N", 0.3333, 0.5, 0.1107], ["N", 0.5, 0.8333, 0.1107], ["N", 0.5, 0.3333, 0.1107], ["N", 0.6667, 0.6667, 0.1107], ["N", 0.8333, 1.0, 0.1107], ["N", 0.6667, 0.1667, 0.1107], ["N", 0.8333, 0.5, 0.1107], ["N", 0.0, 0.8333, 0.1107], ["N", 1.0, 0.3333, 0.1107], ["Ga", 0.1667, 0.6667, 0.1479], ["Ga", 0.3333, 1.0, 0.1479], ["Ga", 0.1667, 0.1667, 0.1479], ["Ga", 0.3333, 0.5, 0.1479], ["Ga", 0.5, 0.8333, 0.1479], ["Ga", 0.5, 0.3333, 0.1479], ["Ga", 0.6667, 0.6667, 0.1479], ["Ga", 0.8333, 1.0, 0.1479], ["Ga", 0.6667, 0.1667, 0.1479], ["Ga", 0.8333, 0.5, 0.1479], ["Ga", 0.0, 0.8333, 0.1479], ["Ga", 1.0, 0.3333, 0.1479], ["N", 0.0, 0.5, 0.16], ["N", 0.1667, 0.8333, 0.16], ["N", 0.0, 0.0, 0.16], ["N", 0.1667, 0.3333, 0.16], ["N", 0.3333, 0.6667, 0.16], ["N", 0.3333, 0.1667, 0.16], ["N", 0.5, 0.5, 0.16], ["N", 0.6667, 0.8333, 0.16], ["N", 0.5, 0.0, 0.16], ["N", 0.6667, 0.3333, 0.16], ["N", 0.8333, 0.6667, 0.16], ["N", 0.8333, 0.1667, 0.16], ["Ga", 0.0, 0.5, 0.1972], ["Ga", 0.1667, 0.8333, 0.1972], ["Ga", 0.0, 0.0, 0.1972], ["Ga", 0.1667, 0.3333, 0.1972], ["Ga", 0.3333, 0.6667, 0.1972], ["Ga", 0.3333, 0.1667, 0.1972], ["Ga", 0.5, 0.5, 0.1972], ["Ga", 0.6667, 0.8333, 0.1972], ["Ga", 0.5, 0.0, 0.1972], ["Ga", 0.6667, 0.3333, 0.1972], ["Ga", 0.8333, 0.6667, 0.1972], ["Ga", 0.8333, 0.1667, 0.1972], ["N", 0.1667, 0.6667, 0.2093], ["N", 0.3333, 1.0, 0.2093], ["N", 0.1667, 0.1667, 0.2093], ["N", 0.3333, 0.5, 0.2093], ["N", 0.5, 0.8333, 0.2093], ["N", 0.5, 0.3333, 0.2093], ["N", 0.6667, 0.6667, 0.2093], ["N", 0.8333, 1.0, 0.2093], ["N", 0.6667, 0.1667, 0.2093], ["N", 0.8333, 0.5, 0.2093], ["N", 0.0, 0.8333, 0.2093], ["N", 1.0, 0.3333, 0.2093], ["H", 0.3333, 1.0, 0.2287], ["H", 0.1667, 0.1667, 0.2287], ["H", 0.3333, 0.5, 0.2287], ["H", 0.5, 0.8333, 0.2287], ["H", 0.6667, 0.6667, 0.2287], ["H", 0.6667, 0.1667, 0.2287], ["H", 0.8333, 0.5, 0.2287], ["H", 0.0, 0.8333, 0.2287], ["H", 1.0, 0.3333, 0.2287], ["O", 0.8973, 0.8728, 0.8441], ["O", 0.597, 0.9731, 0.6085], ["Sr", 0.7801, 0.3039, 0.7167], ["O", 0.665, 0.7898, 0.7107], ["O", 0.6231, 0.3387, 0.5675], ["Sr", 0.4562, 0.638, 0.6456], ["Sr", 0.3383, 0.799, 0.8101], ["O", 0.494, 0.2989, 0.859], ["O", 0.371, 0.0773, 0.6606], ["O", 0.4089, 0.0306, 0.7856], ["Sr", 0.2339, 0.5609, 0.9388], ["O", 0.8031, 0.1825, 0.6776], ["O", 0.5971, 0.2798, 0.8051], ["O", 0.3712, 0.7215, 0.8983], ["Sr", 0.3541, 0.0486, 0.7049], ["Sr", 0.8192, 0.3152, 0.9341], ["Nb", 0.6149, 0.1132, 0.793], ["Sr", 0.8239, 0.9769, 0.6808], ["O", 0.849, 0.5691, 0.9232], ["O", 0.0017, 0.5211, 0.6902], ["O", 0.3776, 0.3096, 0.6074], ["O", 0.2057, 0.3641, 0.9637], ["O", 0.5185, 0.9546, 0.7146], ["O", 0.3037, 0.3662, 0.8099], ["O", 0.3593, 0.7225, 0.6119], ["O", 0.4151, 0.6658, 0.7315], ["Sr", 0.1576, 0.3993, 0.6786], ["O", 0.9228, 0.6308, 0.6239], ["Sr", 0.7866, 0.9096, 0.9423], ["O", 0.0809, 0.1786, 0.6152], ["Sr", 0.9221, 0.8034, 0.8944], ["O", 0.1885, 0.652, 0.7763], ["Sr", 0.5754, 0.5259, 0.5851], ["O", 0.0939, 0.1344, 0.6932], ["Sr", 0.5114, 0.3484, 0.6518], ["O", 0.737, 0.5735, 0.6733], ["Sr", 0.489, 0.26, 0.7567], ["O", 0.1487, 0.8838, 0.8165], ["O", 0.9997, 0.7982, 0.6663], ["Sr", 0.9391, 0.4814, 0.7837], ["O", 0.4917, 0.6079, 0.8403], ["Sr", 0.3582, 0.1266, 0.8244], ["O", 0.3283, 0.0726, 0.8996], ["Sr", 0.1349, 0.6023, 0.8815], ["Nb", 0.2061, 0.174, 0.5918], ["Nb", 0.3021, 0.4699, 0.8374], ["O", 0.3143, 0.1353, 0.5645], ["Sr", 0.3157, 0.5005, 0.7656], ["O", 0.3134, 0.6763, 0.6843], ["O", 0.2038, 0.0134, 0.6076], ["O", 0.6841, 0.168, 0.7608], ["Sr", 0.6697, 0.9241, 0.7492], ["O", 0.6258, 0.2341, 0.8998], ["O", 0.4299, 0.9372, 0.5654], ["Sr", 0.5825, 0.0607, 0.6526], ["Sr", 0.1742, 0.8806, 0.7649], ["O", 0.5918, 0.9245, 0.7939], ["O", 0.0403, 0.5604, 0.5684], ["O", 0.2418, 0.3704, 0.8673], ["O", 0.7841, 0.1878, 0.8133], ["Sr", 0.5131, 0.9636, 0.8827], ["O", 0.8589, 0.6313, 0.8086], ["O", 0.2051, 0.5668, 0.8347], ["O", 0.1222, 0.8331, 0.9674], ["Sr", 0.9263, 0.6778, 0.7072], ["Sr", 0.4934, 0.602, 0.8881], ["Sr", 0.4763, 0.1381, 0.5962], ["Nb", 0.4703, 0.2513, 0.8931], ["Sr", 0.136, 0.0371, 0.65], ["O", 0.5193, 0.483, 0.7646], ["O", 0.1989, 0.3157, 0.5671], ["O", 0.8485, 0.7054, 0.9661], ["O", 0.6464, 0.8304, 0.5702], ["O", 0.6972, 0.7277, 0.9116], ["O", 0.162, 0.8304, 0.7229], ["Sr", 0.2086, 0.1981, 0.9356], ["Sr", 0.5962, 0.5026, 0.8062], ["O", 0.1457, 0.3462, 0.7328], ["O", 0.6807, 0.3629, 0.9637], ["O", 0.0393, 0.4013, 0.9087], ["O", 0.8112, 0.6512, 0.5687], ["O", 0.2312, 0.1251, 0.7441], ["Sr", 0.8237, 0.4076, 0.5917], ["Sr", 0.8436, 0.0248, 0.5979], ["O", 0.1176, 0.7436, 0.9212], ["O", 0.8543, 0.8776, 0.6379], ["O", 0.6411, 0.6, 0.6272], ["O", 0.4971, 0.0195, 0.8393], ["Nb", 0.4827, 0.8299, 0.5861], ["O", 0.3478, 0.7654, 0.9675], ["Sr", 0.8745, 0.3943, 0.654], ["O", 0.3318, 0.1349, 0.9635], ["Nb", 0.9747, 0.7697, 0.8314], ["O", 0.3965, 0.4544, 0.6754], ["O", 0.7967, 0.1201, 0.9622], ["O", 0.6635, 0.2809, 0.6277], ["Nb", 0.9863, 0.6651, 0.9476], ["O", 0.9026, 0.5142, 0.7431], ["O", 0.0104, 0.5239, 0.9639], ["Sr", 0.7042, 0.2567, 0.8499], ["Sr", 0.3235, 0.9357, 0.9417], ["Sr", 0.1742, 0.4812, 0.5952], ["O", 0.9936, 0.6878, 0.8604], ["Sr", 0.1582, 0.6123, 0.7269], ["Nb", 0.8257, 0.6948, 0.6449], ["O", 0.5778, 0.8497, 0.6682], ["O", 0.3734, 0.645, 0.5656], ["O", 0.5534, 0.293, 0.7139], ["O", 0.1098, 0.4788, 0.6388], ["Nb", 0.099, 0.1601, 0.7282], ["Sr", 0.6333, 0.532, 0.9429], ["Sr", 0.0358, 0.7937, 0.5868], ["Sr", 0.1565, 0.703, 0.6555], ["Nb", 0.4884, 0.7861, 0.7015], ["O", 0.7591, 0.086, 0.8707], ["Sr", 0.9955, 0.1968, 0.8861], ["Sr", 0.5478, 0.5171, 0.7115], ["O", 0.9208, 0.0427, 0.7395], ["Sr", 0.7371, 0.9657, 0.8323], ["O", 0.8401, 0.2073, 0.5705], ["O", 0.4424, 0.3784, 0.9125], ["O", 0.9888, 0.0254, 0.9162], ["O", 0.5612, 0.6665, 0.9738], ["O", 0.0162, 0.0043, 0.57]]}, "definitions": "The barrier for holes is the channel's valence edge less the insulator's, and that for electrons is the insulator's conduction edge less the channel's. By our own rule, the glass's valence edge passes over one filled level for every 20 anions, which in oxides usually puts it 0.2 to 0.7 eV under the highest, and with nitrogen can put it further. Its conduction edge passes over up to as many empty levels that are spread over fewer than ten atoms.", "run_times": ["r²SCAN and HSE06 on the channel's crystal (4 atoms): 11 s on 16 vCPUs (Intel Xeon).", "melt, quench and vibrations of the glass with PET-MAD, 6 runs (92 atoms): 644 to 1,434 s each on 4 vCPUs (AMD EPYC, Intel Xeon).", "r²SCAN relaxation of the glass in the DFT code, 6 runs (92 atoms): 172 to 766 s each on 16 vCPUs (AMD EPYC, Intel Xeon).", "levels of the glass in the DFT code, once with HSE06 and twice with dielectric-dependent PBE0, 6 runs (92 atoms): 350 to 508 s each on 16 vCPUs (AMD EPYC, Intel Xeon).", "melt and quench of the insulator on the channel with PET-MAD, 10 runs (292 atoms): 1,254 to 6,199 s each on 16 vCPUs (AMD EPYC).", "r²SCAN relaxation of the stack in the DFT code, 10 runs (382 atoms): 748 to 1,547 s each on 16 vCPUs (Intel Xeon)."]}